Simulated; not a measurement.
{"material": "amorphous HfO₂ on GaN", "family": "amorphous insulators on GaN and silicon carbide", "design": {"channel": "GaN", "host": "Hf", "guest": null, "share": 0.5, "nitrogen": 0}, "what": "one cell of amorphous HfO₂", "formula": "Hf33O66", "method": "Quenched from the melt with the learned potential PET-MAD, which also gave the vibrations, and relaxed with its cell in r²SCAN (our DFT code). The gap with vibrations is from one snapshot, so its difference from the gap at rest is noisy. A gap is at Γ. It passes over one filled level for every 20 anions, and up to as many empty ones that are spread over fewer than ten atoms. The optical permittivity is from r²SCAN in VASP.", "check_against_measurements": {"summary": "Barriers for holes were compared with 18 photoemission values from three groups, mostly of simple oxides on GaN. A change of insulator within one group's values was 0.63 eV off, against 1.03 eV for predicting no change, but among the metal oxides alone it was hardly better than predicting no change. Barriers for electrons failed the same check (1.6 eV off, no better than no change), and oxynitrides, the interface's own dipole and the other properties are unchecked.", "properties": {"barrier for holes": {"bar": "missed, with an error in a change of 0.63 eV, where 0.5 was allowed and predicting no change gives 1.03", "least_change_taken_as_resolved": "0.65 eV"}}, "failed": {"barrier for electrons": "an error in a change of 1.63 eV, against a bar of 0.50 and 1.60 for predicting no change"}}, "caveats": ["The hybrid's gaps of these glasses can miss those of real films by about 2 eV either way. Silica's is 9.9 eV against a measured 8.9 (Afanas'ev and Stesmans, 2000), and MgO's barriers on GaN are 2.3 eV for holes and 0.1 for electrons, against a measured 1.2 and 2.8 (Supardan and colleagues, 2019)."], "caution": "Some of these results are doubtful; see the notes after them.", "quench_ps": 14.1, "partly_crystallised": false, "density_g_cm3": 8.432, "optical_permittivity_zz": 3.938, "gap_ev": {"r2scan": 4.875, "hse06": 5.989, "dielectric_dependent_pbe0": 6.788, "dielectric_dependent_pbe0_with_vibrations": 6.425}, "cations": {"Hf": {"anions_around": 6.212, "median_bond_angstrom": 2.099}}, "largest_force_left_ev_angstrom": 0.029, "structure_from_learned_potential": {"lattice_angstrom": [[11.049, 0.0, 0.0], [0.0, 11.049, 0.0], [0.0, 0.0, 11.049]], "sites_fractional": [["O", 0.0981, 0.6931, 0.7293], ["Hf", 0.8862, 0.6875, 0.0933], ["Hf", 0.3665, 0.9858, 0.0929], ["O", 0.0269, 0.7678, 0.9889], ["O", 0.9843, 0.0948, 0.5623], ["O", 0.6139, 0.9623, 0.6083], ["O", 0.9457, 0.5013, 0.4668], ["Hf", 0.6356, 0.2105, 0.1492], ["O", 0.8117, 0.9681, 0.4363], ["O", 0.7887, 0.7943, 0.9537], ["Hf", 0.9487, 0.2672, 0.5042], ["O", 0.7682, 0.3387, 0.1168], ["O", 0.0083, 0.5423, 0.0491], ["O", 0.6033, 0.6792, 0.515], ["O", 0.3127, 0.2764, 0.3462], ["Hf", 0.2573, 0.8776, 0.3534], ["O", 0.1203, 0.4652, 0.7851], ["O", 0.164, 0.4801, 0.3102], ["Hf", 0.9886, 0.5335, 0.6604], ["O", 0.6952, 0.0722, 0.0513], ["O", 0.7584, 0.3963, 0.8656], ["Hf", 0.0847, 0.1696, 0.9747], ["O", 0.5343, 0.5728, 0.9298], ["O", 0.5093, 0.2114, 0.5043], ["Hf", 0.4963, 0.5282, 0.5595], ["O", 0.4028, 0.3305, 0.8425], ["O", 0.7652, 0.1954, 0.5866], ["O", 0.5431, 0.3368, 0.037], ["Hf", 0.4238, 0.1344, 0.3524], ["O", 0.4495, 0.1582, 0.1579], ["Hf", 0.7824, 0.7114, 0.7844], ["Hf", 0.2258, 0.3225, 0.7654], ["O", 0.6183, 0.222, 0.793], ["O", 0.3685, 0.8323, 0.5036], ["O", 0.6007, 0.3584, 0.2727], ["O", 0.0202, 0.7206, 0.2268], ["O", 0.8381, 0.2715, 0.3682], ["Hf", 0.7767, 0.5956, 0.4566], ["O", 0.7699, 0.5578, 0.0368], ["O", 0.3491, 0.3789, 0.619], ["O", 0.3945, 0.6465, 0.6545], ["Hf", 0.2316, 0.3899, 0.4725], ["Hf", 0.2343, 0.7525, 0.6252], ["O", 0.7702, 0.6049, 0.2658], ["O", 0.2187, 0.1609, 0.1228], ["Hf", 0.1556, 0.3097, 0.2199], ["Hf", 0.6723, 0.275, 0.4249], ["O", 0.0173, 0.2962, 0.1066], ["Hf", 0.8023, 0.2468, 0.7674], ["Hf", 0.5786, 0.414, 0.8722], ["O", 0.9162, 0.3607, 0.6626], ["Hf", 0.08, 0.8927, 0.1074], ["O", 0.0878, 0.2776, 0.3853], ["O", 0.158, 0.5567, 0.5443], ["Hf", 0.1043, 0.6212, 0.9009], ["O", 0.3879, 0.1009, 0.9389], ["O", 0.1815, 0.9317, 0.676], ["O", 0.9082, 0.7262, 0.4324], ["O", 0.6604, 0.453, 0.4771], ["O", 0.2781, 0.6613, 0.9211], ["Hf", 0.2891, 0.0027, 0.8168], ["Hf", 0.0766, 0.6333, 0.3844], ["O", 0.6002, 0.7419, 0.7676], ["Hf", 0.8132, 0.9758, 0.9686], ["O", 0.9404, 0.2582, 0.8952], ["Hf", 0.9187, 0.8761, 0.3348], ["O", 0.9749, 0.0307, 0.0295], ["Hf", 0.7897, 0.9989, 0.6099], ["Hf", 0.4444, 0.7232, 0.8894], ["O", 0.1331, 0.7909, 0.4755], ["Hf", 0.3465, 0.5496, 0.2501], ["Hf", 0.5175, 0.8139, 0.6122], ["Hf", 0.4831, 0.2447, 0.6784], ["O", 0.2657, 0.053, 0.4444], ["O", 0.0778, 0.9505, 0.2921], ["O", 0.8151, 0.063, 0.8042], ["O", 0.1954, 0.9749, 0.9731], ["Hf", 0.8909, 0.4048, 0.0042], ["O", 0.8657, 0.8711, 0.1599], ["O", 0.9208, 0.5886, 0.8331], ["Hf", 0.3666, 0.2703, 0.0245], ["O", 0.4074, 0.9671, 0.2784], ["O", 0.1423, 0.2812, 0.5995], ["O", 0.5639, 0.423, 0.6887], ["O", 0.256, 0.6912, 0.3121], ["Hf", 0.1627, 0.0886, 0.5883], ["O", 0.5049, 0.5947, 0.1883], ["O", 0.3035, 0.4058, 0.139], ["O", 0.3891, 0.4951, 0.4165], ["O", 0.8397, 0.8482, 0.6956], ["O", 0.6147, 0.1338, 0.3158], ["O", 0.8156, 0.604, 0.6361], ["O", 0.1468, 0.1426, 0.7956], ["Hf", 0.6554, 0.5012, 0.1713], ["O", 0.3822, 0.8527, 0.756], ["O", 0.3399, 0.1312, 0.6863], ["O", 0.4546, 0.8589, 0.0053], ["O", 0.2027, 0.3101, 0.9455], ["O", 0.2482, 0.8643, 0.163]]}, "structure_after_r2scan": {"lattice_angstrom": [[10.996, 0.099, 0.033], [0.099, 10.984, -0.094], [0.033, -0.094, 11.327]], "sites_fractional": [["O", 0.1081, 0.6919, 0.7241], ["Hf", 0.9023, 0.6892, 0.0751], ["Hf", 0.364, 0.9904, 0.0925], ["O", 0.0502, 0.7697, 0.9937], ["O", 0.9819, 0.0984, 0.5639], ["O", 0.6195, 0.9649, 0.6001], ["O", 0.937, 0.4831, 0.474], ["Hf", 0.632, 0.2115, 0.1515], ["O", 0.8157, 0.9621, 0.431], ["O", 0.7994, 0.8043, 0.9426], ["Hf", 0.9436, 0.2769, 0.5028], ["O", 0.7654, 0.3363, 0.1219], ["O", 0.0166, 0.5383, 0.0275], ["O", 0.602, 0.6763, 0.522], ["O", 0.314, 0.2732, 0.3466], ["Hf", 0.2557, 0.8735, 0.3494], ["O", 0.1217, 0.4634, 0.7827], ["O", 0.1615, 0.4717, 0.3168], ["Hf", 0.988, 0.5325, 0.6634], ["O", 0.6931, 0.0756, 0.0485], ["O", 0.7612, 0.3998, 0.8745], ["Hf", 0.0878, 0.1732, 0.9736], ["O", 0.5489, 0.5838, 0.9253], ["O", 0.5074, 0.2055, 0.5054], ["Hf", 0.493, 0.5275, 0.5651], ["O", 0.4048, 0.3335, 0.8448], ["O", 0.7631, 0.2009, 0.5871], ["O", 0.5424, 0.3411, 0.0382], ["Hf", 0.4244, 0.1296, 0.3525], ["O", 0.4471, 0.1595, 0.1572], ["Hf", 0.7858, 0.7239, 0.7753], ["Hf", 0.2305, 0.3194, 0.7675], ["O", 0.6218, 0.2282, 0.7923], ["O", 0.3711, 0.8327, 0.4984], ["O", 0.5975, 0.3583, 0.2778], ["O", 0.9923, 0.6871, 0.2328], ["O", 0.835, 0.2641, 0.3698], ["Hf", 0.7711, 0.5874, 0.4656], ["O", 0.7792, 0.5597, 0.0582], ["O", 0.3527, 0.3796, 0.6201], ["O", 0.3937, 0.6538, 0.6548], ["Hf", 0.2324, 0.386, 0.4776], ["Hf", 0.2363, 0.7638, 0.6238], ["O", 0.7341, 0.5989, 0.2939], ["O", 0.2152, 0.1539, 0.1236], ["Hf", 0.1548, 0.3006, 0.2276], ["Hf", 0.6679, 0.2706, 0.4247], ["O", 0.0203, 0.2982, 0.1101], ["Hf", 0.8061, 0.2511, 0.769], ["Hf", 0.5796, 0.4172, 0.875], ["O", 0.92, 0.3597, 0.6704], ["Hf", 0.0785, 0.9077, 0.103], ["O", 0.0881, 0.2711, 0.3917], ["O", 0.1469, 0.5446, 0.5425], ["Hf", 0.115, 0.6218, 0.8903], ["O", 0.3869, 0.1044, 0.9409], ["O", 0.1824, 0.9377, 0.6773], ["O", 0.9074, 0.7156, 0.4392], ["O", 0.6551, 0.444, 0.4891], ["O", 0.2887, 0.659, 0.9058], ["Hf", 0.2906, 0.0096, 0.8175], ["Hf", 0.0737, 0.6266, 0.3878], ["O", 0.6024, 0.7536, 0.7618], ["Hf", 0.8133, 0.9858, 0.9587], ["O", 0.9401, 0.2581, 0.9001], ["Hf", 0.9114, 0.8572, 0.3269], ["O", 0.9708, 0.0397, 0.0243], ["Hf", 0.7971, 0.0035, 0.5999], ["Hf", 0.4509, 0.7292, 0.8801], ["O", 0.1372, 0.7846, 0.4755], ["Hf", 0.3415, 0.5398, 0.2568], ["Hf", 0.5187, 0.8201, 0.6087], ["Hf", 0.4886, 0.2478, 0.6772], ["O", 0.2606, 0.0496, 0.4443], ["O", 0.0715, 0.9305, 0.2931], ["O", 0.8169, 0.0668, 0.7996], ["O", 0.1934, 0.9824, 0.9695], ["Hf", 0.8908, 0.4006, 0.0136], ["O", 0.8803, 0.8695, 0.1506], ["O", 0.9267, 0.6096, 0.8286], ["Hf", 0.3685, 0.2737, 0.0234], ["O", 0.4045, 0.9653, 0.2752], ["O", 0.1476, 0.2794, 0.6026], ["O", 0.5609, 0.43, 0.6975], ["O", 0.2451, 0.6876, 0.3027], ["Hf", 0.1599, 0.0909, 0.5871], ["O", 0.4916, 0.5863, 0.1831], ["O", 0.2968, 0.3979, 0.1453], ["O", 0.385, 0.4972, 0.4229], ["O", 0.8475, 0.8537, 0.6837], ["O", 0.6121, 0.1313, 0.3123], ["O", 0.8128, 0.6013, 0.6414], ["O", 0.1462, 0.1458, 0.7968], ["Hf", 0.6509, 0.5012, 0.1784], ["O", 0.3867, 0.8626, 0.751], ["O", 0.3431, 0.1379, 0.6933], ["O", 0.4497, 0.8636, 0.9974], ["O", 0.2046, 0.3116, 0.9452], ["O", 0.2451, 0.8717, 0.1605]]}, "notes_on_the_results": {"known_limit": "Against 12 measured cases on GaN and SiC, ten of this method's conduction edges were within about 0.8 eV, as often high as low. MgO's was about 3 eV too low, and that of an oxide of Al and Ti 1.5 eV too high. So a change in the barrier for electrons between insulators was no better than predicting none. "}, "run_times": ["r²SCAN and HSE06 on the channel's crystal in our DFT code (4 atoms): 11 s on 16 vCPUs (Intel Xeon).", "melt, quench and vibrations of the glass with PET-MAD, 6 runs (99 atoms): 858 to 1,550 s each on 4 vCPUs (AMD EPYC, Intel Xeon).", "r²SCAN relaxation of the glass in our DFT code, 6 runs (99 atoms): 121 to 575 s each on 16 vCPUs (AMD EPYC, Intel Xeon).", "levels of the glass in our DFT code, once with HSE06 and twice with dielectric-dependent PBE0, 6 runs (99 atoms): 457 to 883 s each on 16 vCPUs (AMD EPYC, Intel Xeon).", "melt and quench of the insulator on the channel with PET-MAD, 10 runs (282 atoms): 801 to 1,648 s each on 16 vCPUs (AMD EPYC, Intel Xeon).", "r²SCAN relaxation of the stack in our DFT code, 10 runs (372 atoms): 366 to 898 s each on 16 vCPUs (AMD EPYC, Intel Xeon)."]}